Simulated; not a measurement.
{"formula": "LiTlPu2O8", "space_group": "Cmmm", "property": "band gap", "method": {"name": "HSE06, without phonons or spin–orbit coupling", "program": "dft", "known_error": "We have no test on such magnets, and in our tests on four magnetic dioxides of actinides HSE06 missed the measured gap by 0.3 eV on average."}, "notes": ["Whether the gap is direct is judged in the zone of the magnetic cell, which is twice as large as the crystal's primitive cell and folds its bands.", "Spin–orbit coupling, which is left out, splits a partly filled f shell, and may change this gap markedly.", "The remaining notes are on the crystal's structure and ground state.", "A partly filled 5f shell has several states in r²SCAN, and a calculation can end in one that is up to 0.1 eV per atom above the lowest, with another gap and another ranking of the magnetic orders.", "r²SCAN puts the filled 5f levels of plutonium too high and the empty ones too low, so the real gap may be much wider than r²SCAN's, as it was by 1.5 to 2 eV in our tests of three dioxides.", "r²SCAN can choose the wrong magnetic order, or give one to a crystal that really has none."], "caution": "The crystal's structure or ground state is in some doubt; see the notes after the results.", "structure": {"cell": {"a": 6.715, "b": 6.672, "c": 7.175}, "sites": [["Li", "2a", 0, 0, 0], ["Tl", "2d", 0, 0, 0.5], ["Pu", "4l", 0, 0.5, 0.2359], ["O", "4i", 0, 0.3081, 0], ["O", "4j", 0, 0.3056, 0.5], ["O", "8o", 0.2235, 0, 0.2365]], "relaxed_in": "r²SCAN", "starting_structure": "a calculated one from the Alexandria database"}, "values": {"band_gap_eV": 2.39, "gap_type": "indirect", "least_direct_gap_eV": 2.47, "band_gap_with_spin_orbit_eV": null}, "ground_state": {"method": "r²SCAN", "program": "dft", "energy_above_hull_meV_per_atom": 69, "band_gap_eV": 0.75, "band_gap_with_spin_orbit_eV": 0.68, "magnetic_order": "antiferromagnetic", "kind_of_order_is_decided_in_this_method": false}, "notes_on_the_results": {"notes": ["HSE06 with spin–orbit coupling isn't set up here for magnets. The change that the coupling makes in r²SCAN would leave a gap of 2.32 eV, but what it does to this partly filled shell there needn't hold in HSE06.", "The remaining notes are on the crystal's structure and ground state.", "The ground state's moments on plutonium are the spins alone, without the orbital moments that spin–orbit coupling brings. The real moments on plutonium, and their order, may be quite different, or they may vanish.", "The magnetic order is undecided, since the lowest states are too close to rank with confidence.", "The gap depends on the order: in r²SCAN and on the same k-points, another state, with a net moment of 4.0 μB per formula unit, has a gap that is 0.10 eV narrower.", "In its magnetic order, a distortion strains the crystal by up to 1.0% and shifts atoms by up to 0.08 Å, which is averaged out in the structure that is given."]}, "run_times": {"this_property": ["HSE06 single point with band energies, 2 runs (24 atoms, 30 k-points, bands at 9 k-points, spin-polarised): 14 to 22 min each on 16 vCPUs (Intel Xeon).", "PBEsol+U single point, 2 runs (24 atoms, 12 k-points, spin-polarised): 7 to 18 s each on 4 vCPUs (AMD EPYC).", "PBEsol+U search for the lowest filling of the orbitals (24 atoms, 12 k-points, spin-polarised, light settings): 49 s on 4 vCPUs (AMD EPYC).", "Together these used 9.6 vCPU-hours."]}}